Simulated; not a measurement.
{"formula": "BaPdV2O8", "space_group": "P-3", "property": "dielectric response", "method": {"name": "r²SCAN perturbation theory, at 0 K", "program": "dft", "known_error": "In our tests against measurements, in r²SCAN, electronic permittivities over 5, in transition metals' compounds, were typically 16% too high (12 crystals), and static ones under 20 in those compounds were 13% off (10, mostly measured at room temperature)."}, "notes": ["The indices and the reflectance, at normal incidence, hold well below the gap and above the vibrations, and the polarisability is by Clausius and Mossotti's relation. A single permittivity is a mean over directions, and the single index and the reflectance follow from the mean electronic permittivity. The principal indices are listed lowest first, and the birefringence is their spread.", "Tensors have x along a and y in the plane of a and b, and a Born tensor is that of the atom at its site's listed position, with a row for each direction of the field. An element's sites are numbered in the structure's order.", "The listed frequencies are harmonic, at Γ and transverse, with each degenerate set given once. Stability away from Γ wasn't calculated.", "The remaining notes are on the crystal's structure and ground state.", "In our tests on thirteen oxides of pentavalent V, the gap in r²SCAN was from 13% narrower than the measured one to 30% wider, and more often wider."], "caution": "Some of these results are doubtful; see the notes after them.", "structure": {"cell": {"a": 5.148, "c": 7.414}, "sites": [["Ba", "1a", 0, 0, 0], ["Pd", "1b", 0, 0, 0.5], ["V", "2d", "1/3", "2/3", 0.2785], ["O", "2d", "1/3", "2/3", 0.0553], ["O", "6g", 0.0368, 0.3176, 0.3366]], "relaxed_in": "r²SCAN", "starting_structure": "a calculated one from the Alexandria database"}, "values": {"static_permittivity": 11.6, "electronic_permittivity": 5.25, "ionic_permittivity": 6.34, "refractive_index": 2.29, "principal_refractive_indices": [2.108, 2.377, 2.377], "birefringence": 0.269, "reflectance_below_the_gap": 0.154, "electronic_polarisability_Å3_per_formula_unit": 23.8, "static_permittivity_tensor": [[13.1, 0, 0], [0, 13.1, 0], [0, 0, 8.5]], "electronic_permittivity_tensor": [[5.65, 0, 0], [0, 5.65, 0], [0, 0, 4.44]], "born_charges_e": [{"site": "Ba", "mean": 2.88, "tensor": [[2.59, 0.05, 0], [-0.05, 2.59, 0], [0, 0, 3.47]]}, {"site": "Pd", "mean": 3.66, "tensor": [[4.14, 0.8, 0], [-0.8, 4.14, 0], [0, 0, 2.7]]}, {"site": "V", "mean": 4.61, "tensor": [[5.22, -1.34, 0], [1.34, 5.22, 0], [0, 0, 3.37]]}, {"site": "O1", "mean": -1.83, "tensor": [[-1.1, 0.05, 0], [-0.05, -1.1, 0], [0, 0, -3.29]]}, {"site": "O2", "mean": -2.02, "tensor": [[-0.62, -0.13, 0.06], [-0.71, -4.37, 1.37], [0.18, 1.13, -1.06]]}], "infrared_active_frequencies_cm-1": [78, 119, 180, 245, 278, 310, 357, 464, 506, 716, 820, 908], "permittivity_that_each_adds": [2.32, 0.9, 0.21, 0.06, 0.36, 0.0, 0.09, 0.02, 0.03, 1.98, 0.3, 0.06], "other_optical_frequencies_cm-1": [110, 162, 227, 332, 353, 369, 470, 832, 876, 943], "highest_polar_longitudinal_frequency_cm-1": 954}, "ground_state": {"method": "r²SCAN", "program": "dft", "energy_above_hull_meV_per_atom": 23, "magnetic_order": "none"}, "notes_on_the_results": {"notes": ["The k-mesh may be coarse for the vibrations. It wasn't refined further, since a small error in their forces would change the static permittivity by under 4%.", "Of the 6.34 that the ions add to the mean permittivity, 2.32 comes from the vibration at 78 cm⁻¹ (kinetic energy 71% Ba, 11% O and 11% Pd), 1.98 from that at 716 cm⁻¹ (72% O and 27% V) and 0.90 from that at 119 cm⁻¹ (71% Ba and 13% O). The polar vibrations' mean frequency, weighted by what each adds and taken over inverse squares, is 118 cm⁻¹.", "The lowest optical vibration's kinetic energy is 71% Ba, 11% O and 11% Pd, and the highest one's 72% O and 28% V.", "The structure's symmetry forbids piezoelectricity."]}, "run_times": {"this_property": ["r²SCAN DFPT Γ-point phonons, permittivity and Born charges with their ground state (12 atoms, 81 k-points, further k-points of its own for the field's response): 24 s on 16 vCPUs (Intel Xeon)."]}}